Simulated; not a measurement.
{"formula": "Cs2CrRhS4", "space_group": "C2/c", "property": "magnetic ground state among collinear orders", "method": {"name": "r²SCAN+rVV10", "program": "dft", "known_error": "On insulators without a U in our tests, it told rightly whether a magnet has a net moment or is an antiferromagnet in 124 of 135, missed measured ordered moments by 0.4 μB on average, and gave an order to 9 of 22 that really have none. Its competing phases and elements may have used any of our builds. Put on one zero, their energies agreed within 0.13 meV per atom in nine of ten, but about one magnetic run in fifty ended in another state."}, "notes": ["The moments are spins alone, and a site's is that within a sphere whose radius is about 0.4 of its atom's shortest bond.", "A label such as S2 counts that element's sites, in the structure's order."], "caution": "Some of these results are doubtful; see the notes after them.", "values": {"magnetic_order": "antiferromagnetic", "kind_of_order_is_decided_in_this_method": true, "net_moment_μB_per_formula_unit": 0.0, "site_moments_μB": {"Cr": [0.65, -0.65], "Rh": [0.56, -0.56], "S2": [0.08, -0.08], "S1": [0.03, -0.03]}, "list_of_orders": [{"order": "the ground state's order (spins opposed in all of the Cr–Rh pairs at 2.69 Å, none at 2.74 Å, none of the Cr–Cr pairs at 6.83 Å and half of the Cr–Rh pairs at 7.00 Å)", "energy_meV_per_magnetic_atom": -15.1}, {"order": "spins opposed in all of the Cr–Rh pairs at 2.69 Å, none at 2.74 Å, half of the Cr–Cr pairs at 6.83 Å and all of the Cr–Rh pairs at 7.00 Å", "energy_meV_per_magnetic_atom": -14.4}, {"order": "spins opposed in all of the Cr–Rh pairs at 2.69 Å, none at 2.74 Å, half of the Cr–Cr pairs at 6.83 Å and none of the Cr–Rh pairs at 7.00 Å", "energy_meV_per_magnetic_atom": -14.1}, {"order": "parallel spins (0.2 μB on Cr), with some smaller moments reversed", "energy_meV_per_magnetic_atom": 0}]}, "structure": {"cell": {"a": 13.443, "b": 5.427, "c": 13.664, "beta": 117.81}, "sites": [["Cs", "8f", 0.1614, 0.2315, 0.0791], ["Cr", "4e", 0, 0.4953, 0.25], ["Rh", "4e", 0, 0.9995, 0.25], ["S", "8f", 0.0813, 0.2737, 0.6802], ["S", "8f", 0.1227, 0.2733, 0.3776]], "relaxed_in": "r²SCAN+rVV10", "starting_structure": "a calculated one from the Alexandria database"}, "ground_state": {"method": "r²SCAN+rVV10", "program": "dft", "energy_above_hull_meV_per_atom": 105}, "notes_on_the_results": {"notes": ["By their coarse meshes of k-points, the list's energies can be several meV off.", "The crystal's relaxation began in space group Fddd with 16 atoms in the primitive cell, and didn't keep that symmetry.", "Spins are opposed in all of the Cr–Rh pairs at 2.69 Å and in none at 2.74 Å.", "This is the lowest state found from 36 collinear starts. The list's distances and energies, per Cr or Rh atom, are from rougher runs with fewer k-points, on one structure close to the final one. With the two compared states relaxed and with the full k-points, this state lies 14.7 meV per Cr or Rh atom below parallel spins. The list leaves out further states, from −2.3 up.", "Calculated moments can open a gap as narrow as this crystal's in one that is really a metal, as r²SCAN's do in TaSe₂, though a real gap may also be wider."]}}